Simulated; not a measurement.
{"formula": "AgCuIn2Te4", "space_group": "I-4", "property": "orbital make-up of the electronic states", "method": {"name": "r²SCAN+rVV10, with Löwdin's projections of the states", "program": "our DFT code", "known_error": "In our tests on 61 crystals, our DFT code and VASP agreed within 0.05 eV on a centre and 1 point on a share nine times in ten, but another choice of orbitals often changes a share by 10 to 60% of itself, and typically moves a centre by 0.1 eV, or by 0.3 for an early metal's d and 0.7 for a metal's p."}, "notes": ["Our DFT code projects the states on free atoms' orbitals, made orthogonal by Löwdin's method, and our own script averages over energy, so counts and shares are approximate.", "A shell's centre is the mean energy of the middle 80% of its filled states, over all its element's atoms, and its marks are the means around their 10% and 90% points. Its count includes its share of the bonds, so a formally empty shell has one too.", "Energies are from the valence-band top, and states are counted down to −12 eV, or −17 for In 5s, In 5p, Te 5s and Te 5p. A shell may have gaps between its marks, so its centre is a mean and needn't be a level. Weight in a distant band can pull a mark far out, and the centre too.", "The shares of the highest filled and the lowest empty state are means over any states that are degenerate with them. Those within 0.3 eV can differ, since a flatter band nearby can outweigh that state.", "The rest of the states lies in shells that aren't named, such as most elements' outer s, or in no orbital, as between the atoms. Most metals' empty p shells aren't projected on, so their neighbours' counts and shares take in part of that weight.", "These states are calculated without spin–orbit coupling, which would split In 5p and Te 5p, and could mix or swap the make-up of the band edges.", "The remaining notes are on the crystal's structure and ground state.", "The ground state's two gaps alone don't show whether spin–orbit coupling has inverted the bands.", "r²SCAN+rVV10 puts Cu's and Ag's filled d levels too high, so such a compound's gap is typically 0.6 to 1.1 eV too narrow, and can close.", "With spin–orbit coupling a gap in r²SCAN+rVV10 is usually too narrow, unless the bands are inverted, so it needn't be nearer the real one than the gap without."], "caution": "Some of these results are doubtful; see the notes after them.", "values": {"filled_shells": {"Ag 4d": {"electrons_per_atom": 9.9, "centre_eV": -4.06, "lower_mark_eV": -4.7, "upper_mark_eV": -2.3}, "Cu 3d": {"electrons_per_atom": 9.8, "centre_eV": -2.12, "lower_mark_eV": -3.3, "upper_mark_eV": -1.0}, "In 5s": {"electrons_per_atom": 1.2, "centre_eV": -6.33, "lower_mark_eV": -11.5, "upper_mark_eV": -3.3}, "In 5p": {"electrons_per_atom": 1.7, "centre_eV": null, "lower_mark_eV": null, "upper_mark_eV": -1.5}, "Te 5s": {"electrons_per_atom": 1.7, "centre_eV": -11.48, "lower_mark_eV": -12.1, "upper_mark_eV": -8.1}, "Te 5p": {"electrons_per_atom": 4.5, "centre_eV": -2.96, "lower_mark_eV": -5.4, "upper_mark_eV": -0.8}}, "shares_within_0.3_eV_of_the_valence_band_top_percent": {"Te 5p": 68, "Cu 3d": 20, "Ag 4d": 6, "In 5p": 2, "Te 5s": 1, "the rest": 3}, "shares_within_0.3_eV_of_the_conduction_band_bottom_percent": {"In 5s": 31, "Te 5p": 28, "Te 5s": 19, "Cu 3d": 2, "Ag 4d": 1, "the rest": 19}, "shares_of_the_highest_filled_state_percent": {"Te 5p": 71, "Cu 3d": 19, "Ag 4d": 6, "Te 5s": 1, "In 5p": 1, "the rest": 3}, "shares_of_the_lowest_empty_state_percent": {"In 5s": 35, "Te 5s": 24, "Te 5p": 17, "Cu 3d": 1, "the rest": 23}}, "structure": {"cell": {"a": 6.317, "c": 12.662}, "sites": [["Ag", "2a", 0, 0, 0], ["Cu", "2c", 0, 0.5, 0.25], ["In", "2b", 0, 0, 0.5], ["In", "2d", 0, 0.5, 0.75], ["Te", "8g", 0.2303, 0.2637, 0.1309]], "relaxed_in": "r²SCAN+rVV10", "starting_structure": "a calculated one from the Materials Project"}, "ground_state": {"method": "r²SCAN+rVV10", "program": "our DFT code", "energy_above_hull_meV_per_atom": 3, "magnetic_order": "none"}, "notes_on_the_results": {"notes": ["Part of In 5p lies far down, among the s bands, which pull its lower mark down to −11.5 eV, and can pull its centre too, which comes out at −4.79 eV, so neither is given as a value.", "At the conduction-band bottom the band is so light that few k-points lie near it, so the shares within 0.3 eV of it may be off by 10 points."]}, "run_times": {"this_property": ["Our DFT code, r²SCAN+rVV10 single point with density of states (8 atoms, 5×5×5 k-mesh, 10×10×10 k-mesh for the density of states): 22 s on 16 vCPUs (AMD EPYC)."]}}